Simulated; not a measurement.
{"formula": "(C4H10O2N)Cl·H2O", "space_group": "P1", "property": "electric field gradients and quadrupole couplings", "method": {"name": "r²SCAN+rVV10", "program": "dft", "known_error": "In our tests on 74 crystals, 83 quadrupole couplings of various elements lay typically 10% from the measured ones, and within 25% four times in five, though small ones can be far off."}, "notes": ["The gradients are for atoms at rest. Vzz is the tensor's principal value of largest size. A coupling is the size of eQVzz/h, for the isotope's tabulated quadrupole moment Q (Stone, IAEA, INDC(NDS)-0833, 2021). A site's number counts its element's sites in the structure's order.", "Our tests had no ²H, and no ¹⁴N in a molecule. Where water or a CH₃, NH₃ or NH₄ group turns, a measured coupling is an average, and can be far smaller.", "The remaining notes are on the crystal's structure and ground state.", "In a crystal of molecules, the gap in r²SCAN+rVV10 was typically 35 to 45% narrower than by G₀W₀ in our tests."], "caution": "Some of these results are doubtful; see the notes after them.", "values": {"sites": {"C1": {"Vzz_1e21_V_per_m2": 3.48, "asymmetry": 0.42}, "C2": {"Vzz_1e21_V_per_m2": 1.47, "asymmetry": 0.23}, "C3": {"Vzz_1e21_V_per_m2": 3.57, "asymmetry": 0.95}, "C4": {"Vzz_1e21_V_per_m2": 5.31, "asymmetry": 0.07}, "H1": {"Vzz_1e21_V_per_m2": 2.84, "asymmetry": 0.05, "isotope": "2H", "quadrupole_coupling_size_MHz": 0.196, "highest_NQR_line_MHz": 0.15}, "H2": {"Vzz_1e21_V_per_m2": 3.71, "asymmetry": 0.12, "isotope": "2H", "quadrupole_coupling_size_MHz": 0.256, "highest_NQR_line_MHz": 0.2}, "H3": {"Vzz_1e21_V_per_m2": 2.81, "asymmetry": 0.03, "isotope": "2H", "quadrupole_coupling_size_MHz": 0.194, "highest_NQR_line_MHz": 0.147}, "H4": {"Vzz_1e21_V_per_m2": 2.74, "asymmetry": 0.04, "isotope": "2H", "quadrupole_coupling_size_MHz": 0.19, "highest_NQR_line_MHz": 0.144}, "H5": {"Vzz_1e21_V_per_m2": 2.77, "asymmetry": 0.09, "isotope": "2H", "quadrupole_coupling_size_MHz": 0.192, "highest_NQR_line_MHz": 0.148}, "H6": {"Vzz_1e21_V_per_m2": 2.74, "asymmetry": 0.1, "isotope": "2H", "quadrupole_coupling_size_MHz": 0.189, "highest_NQR_line_MHz": 0.147}, "H7": {"Vzz_1e21_V_per_m2": 2.75, "asymmetry": 0.09, "isotope": "2H", "quadrupole_coupling_size_MHz": 0.19, "highest_NQR_line_MHz": 0.147}, "H8": {"Vzz_1e21_V_per_m2": 3.76, "asymmetry": 0.12, "isotope": "2H", "quadrupole_coupling_size_MHz": 0.26, "highest_NQR_line_MHz": 0.202}, "H9": {"Vzz_1e21_V_per_m2": 2.6, "asymmetry": 0.04, "isotope": "2H", "quadrupole_coupling_size_MHz": 0.18, "highest_NQR_line_MHz": 0.137}, "H10": {"Vzz_1e21_V_per_m2": 2.69, "asymmetry": 0.06, "isotope": "2H", "quadrupole_coupling_size_MHz": 0.186, "highest_NQR_line_MHz": 0.142}, "H11": {"Vzz_1e21_V_per_m2": 2.83, "asymmetry": 0.05, "isotope": "2H", "quadrupole_coupling_size_MHz": 0.196, "highest_NQR_line_MHz": 0.149}, "H12": {"Vzz_1e21_V_per_m2": 2.47, "asymmetry": 0.01, "isotope": "2H", "quadrupole_coupling_size_MHz": 0.171, "highest_NQR_line_MHz": 0.128}, "O1": {"Vzz_1e21_V_per_m2": 15.2, "asymmetry": 0.39, "isotope": "17O", "quadrupole_coupling_size_MHz": 9.4, "highest_NQR_line_MHz": 2.74}, "O2": {"Vzz_1e21_V_per_m2": -14.5, "asymmetry": 0.01, "isotope": "17O", "quadrupole_coupling_size_MHz": 9.0, "highest_NQR_line_MHz": 2.7}, "O3": {"Vzz_1e21_V_per_m2": -14.3, "asymmetry": 0.8, "isotope": "17O", "quadrupole_coupling_size_MHz": 8.83, "highest_NQR_line_MHz": 2.42}, "N": {"Vzz_1e21_V_per_m2": 2.38, "asymmetry": 0.39, "isotope": "14N", "quadrupole_coupling_size_MHz": 1.18, "highest_NQR_line_MHz": 0.998}, "Cl": {"Vzz_1e21_V_per_m2": -2.77, "asymmetry": 0.62, "Vzz_axis": "at 71° to the line to its nearest atom, an H", "isotope": "35Cl", "quadrupole_coupling_size_MHz": 5.47, "highest_NQR_line_MHz": 2.9}}}, "structure": {"cell": {"a": 4.874, "b": 5.87, "c": 6.591, "alpha": 104.25, "beta": 92.43, "gamma": 95.29}, "sites": [["C", "1a", 0, 0, 0], ["C", "1a", 0.0424, 0.8897, 0.7714], ["C", "1a", 0.2434, 0.9758, 0.1403], ["C", "1a", 0.4457, 0.7383, 0.3303], ["H", "1a", 0.0592, 0.7019, 0.7487], ["H", "1a", 0.1346, 0.3302, 0.5545], ["H", "1a", 0.154, 0.3374, 0.9861], ["H", "1a", 0.2301, 0.9736, 0.7248], ["H", "1a", 0.3689, 0.6057, 0.409], ["H", "1a", 0.5236, 0.9034, 0.4422], ["H", "1a", 0.6062, 0.6734, 0.2276], ["H", "1a", 0.8139, 0.3292, 0.5386], ["H", "1a", 0.8077, 0.2918, 0.9542], ["H", "1a", 0.8106, 0.9222, 0.0483], ["H", "1a", 0.8668, 0.9117, 0.6725], ["H", "1a", 0.9667, 0.3257, 0.1957], ["O", "1a", 0.2124, 0.7777, 0.2042], ["O", "1a", 0.4444, 0.1206, 0.1841], ["O", "1a", 0.9726, 0.2942, 0.4554], ["N", "1a", 0.9802, 0.258, 0.0355], ["Cl", "1a", 0.5035, 0.4241, 0.7776]], "relaxed_in": "r²SCAN+rVV10", "starting_structure": "a measured one from the Crystallography Open Database"}, "ground_state": {"method": "r²SCAN+rVV10", "program": "dft", "energy_above_hull_meV_per_atom": 123, "magnetic_order": "none"}, "notes_on_the_results": {"notes": ["By Löwdin's projections, Cl's p orbital along the axis of Vzz holds 1.94 electrons, and the two across it 1.87 each on average. These counts move charge from anions to cations, so they compare only between sites with like neighbours, and to about 0.03 electron. In our tests an imbalance of under 0.2 electron followed the gradient poorly.", "Where the asymmetry is near 1, Vzz's sign and axis say little.", "The remaining notes are on the crystal's structure and ground state.", "Its volume ends 6% smaller than in the measured structure from which it began. The calculation leaves out thermal and zero-point expansion."]}, "run_times": {"this_property": ["r²SCAN+rVV10 single point with electric field gradients (21 atoms, 240 k-points): 11 s on 16 vCPUs (Intel Xeon).", "r²SCAN+rVV10 single point (21 atoms, 240 k-points): 18 s on 16 vCPUs (Intel Xeon).", "Together these used 7.7 vCPU-minutes."]}}